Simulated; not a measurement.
{"formula": "Cu2CoSnS4", "space_group": "I-42m", "property": "lattice thermal conductivity", "of": {"temperature_K": 300}, "method": {"name": "the phonons' Boltzmann equation with three-phonon, four-phonon and isotope scattering but none by spins, and wave-like tunnelling between branches, on forces from r²SCAN", "program": "The DFT code, phono3py 4.13 and FourPhonon 1.3, with our own scripts for the force constants", "known_error": "In our test of r²SCAN near 300 K on 44 crystals that are bonded in three dimensions, it lay typically 13% above single crystals' measured values and 50% above polycrystals', and one in ten was off by a factor of 2. None of those was a metal or a magnet, or held hydrogen."}, "notes": ["The crystal is taken as perfectly ordered, and any mixing of its elements on one kind of site, as in a solid solution, would usually lower the conductivity, and greatly if their masses differ widely.", "The conductivity is a mean over directions, for the perfect lattice as it is at 0 K, whether or not that survives to this temperature.", "The force constants were fitted to the forces in 68 randomly displaced supercells, with Born charges found by perturbation theory with PBEsol+U, on the crystal as relaxed in that, with a U of 3.32 eV on Co.", "The strongest bonds set the cubic forces' share, which says little of a loosely held atom.", "The carriers' medians are weighted by the heat that each mode carries, and that of the free path needn't be the product of the other two. These medians follow whichever modes still carry the heat, so more scattering can raise them.", "Branches are counted from the lowest at each wavevector.", "The phonons' mesh has 1,210 wavevectors, and a listed mode's share of the heat is that of all its equivalent wavevectors together. The modes nearest Γ also stand for the longer waves that the mesh misses, so their shares, and those of the lowest frequencies, depend on the mesh. The four-phonon rates are sampled at random, so the lifetime and share of a mode that is scattered mostly that way can be far off.", "Tunnelling between branches is in the conductivity, and is left out of the shares of the heat and of the medians.", "The grains' walls are taken to scatter every phonon. The values by axis within one grain have the bulk crystal's tunnelling.", "The heat capacity and the diffusivity too are the vibrations' alone.", "Wavevectors q are in the reciprocal axes of the conventional cell.", "The values leave out spin–orbit coupling.", "The remaining notes are on the crystal's structure and ground state.", "r²SCAN can choose the wrong magnetic order, or give one to a crystal that really has none."], "caution": "The crystal's structure or ground state is in some doubt; see the notes after the results.", "values": {"conductivity_W_per_m_K": 10, "conductivity_by_axis_W_per_m_K": {"a": 10, "b": 10, "c": 9.6}, "isotopically_pure_conductivity_W_per_m_K": 10, "conductivity_in_100_nm_grains_W_per_m_K": 4.3, "conductivity_by_axis_within_one_100_nm_grain_W_per_m_K": {"a": 4.6, "b": 4.6, "c": 3.8}, "frequency_below_which_heat_is_carried_in_100_nm_grains_cm-1": {"50%": 55, "90%": 102}, "percent_of_heat_by_the_lowest_three_branches_in_100_nm_grains": 77, "lattice_thermal_diffusivity_mm2_per_s": 5.3, "isochoric_heat_capacity_MJ_per_m3_K": 1.94, "heat_carriers": {"median_free_path_nm": 160, "median_speed_km_per_s": 2.4, "median_lifetime_ps": 66, "percent_of_heat_capacity_that_carries_half_the_heat": 0.64}, "frequency_below_which_heat_is_carried_cm-1": {"50%": 42, "90%": 76}, "percent_of_heat_by_frequency_cm-1": {"0 to 20": 15, "20 to 30": 18, "30 to 40": 14, "40 to 50": 21, "50 to 60": 13, "60 to 70": 7, "70 to 80": 5, "80 to 90": 3, "90 to 100": 2, "over 100": 5}, "percent_of_heat_by_branch": {"1": 37, "2": 30, "3": 22, "4": 2, "5": 2, "6": 2, "7 to 24": 6}, "modes_that_carry_the_most_heat": [{"branch": 3, "at": "q = (1/11, 0, 0)", "equivalent_wavevectors": 4, "frequency_cm-1": 27, "speed_km_per_s": 4.7, "lifetime_ps": 160, "percent_of_heat": 5.4}, {"branch": 3, "at": "q = (1/11, 0, 1/5)", "equivalent_wavevectors": 8, "frequency_cm-1": 42, "speed_km_per_s": 4.8, "lifetime_ps": 69, "percent_of_heat": 4.5}, {"branch": 1, "at": "q = (1/11, 0, 1/5)", "equivalent_wavevectors": 8, "frequency_cm-1": 17, "speed_km_per_s": 2.0, "lifetime_ps": 330, "percent_of_heat": 3.9}, {"branch": 2, "at": "q = (1/11, 0, 0)", "equivalent_wavevectors": 4, "frequency_cm-1": 18, "speed_km_per_s": 3.1, "lifetime_ps": 250, "percent_of_heat": 3.6}, {"branch": 3, "at": "q = (1/11, 1/11, 0)", "equivalent_wavevectors": 4, "frequency_cm-1": 42, "speed_km_per_s": 5.0, "lifetime_ps": 82, "percent_of_heat": 2.7}, {"branch": 2, "at": "q = (1/11, 0, 1/5)", "equivalent_wavevectors": 8, "frequency_cm-1": 26, "speed_km_per_s": 3.0, "lifetime_ps": 100, "percent_of_heat": 2.6}, {"branch": 1, "at": "q = (1/11, 0, 0)", "equivalent_wavevectors": 4, "frequency_cm-1": 17, "speed_km_per_s": 3.0, "lifetime_ps": 190, "percent_of_heat": 2.5}, {"branch": 3, "at": "q = (0, 0, 1/5)", "equivalent_wavevectors": 2, "frequency_cm-1": 29, "speed_km_per_s": 4.6, "lifetime_ps": 120, "percent_of_heat": 2.1}], "heat_capacity_weighted_anharmonic_linewidth_percent_of_frequency": 1.7, "cubic_forces_at_classical_thermal_displacements_percent_of_harmonic": 21, "four_phonon_percent_of_heat_carrying_phonons_scattering": 15, "tunnelling_percent_of_conductivity": 1}, "measured": ["The measured thermal conductivity of the lattice is 4.2 W/(m K), at 298 K, from the thermal diffusivity, on a polycrystal (Parashchuk et al., Chemistry of Materials, 2023).", "Defects scatter too, so a real sample's value tends to lie below a perfect crystal's.", "Measured: thermal conductivity 4.2 W/(m K) (polycrystal, 97% dense, 298 K, laser flash with Dulong-Petit heat capacity)."], "structure": {"cell": {"a": 5.382, "c": 10.712}, "sites": [["Cu", "4d", 0, 0.5, 0.25], ["Co", "2a", 0, 0, 0], ["Sn", "2b", 0, 0, 0.5], ["S", "8i", 0.2369, 0.2369, 0.1315]], "relaxed_in": "r²SCAN", "starting_structure": "a measured one from the Crystallography Open Database"}, "ground_state": {"method": "r²SCAN", "program": "dft", "energy_above_hull_meV_per_atom": 0, "magnetic_order": "antiferromagnetic"}, "notes_on_the_results": {"notes": ["The forces are those of the antiferromagnetic state that was calculated, at 0 K. Its spins then have less symmetry than the crystal, so the fit averages the force constants over their domains, and misses the harmonic forces by 1.0%. Heat that the spins carry is left out, and so is their scattering of phonons. That scattering would lower the lattice's part, above all where the spins are disordered. In our test at 300 K, MnF₂, MnO and MnTe, and NiO and Fe₂O₃ with a U, came out at 0.7 to 1.4 times their measured conductivities, but Cr₂O₃ at 3.4 times.", "The conductivity would be 18% higher without four-phonon scattering, and unchanged in the relaxation-time approximation.", "Our own correction for the longest sound waves, which phono3py's mesh samples poorly, gives 14% of the conductivity.", "By the fitted force constants, the lowest optical mode at Γ is 83 cm⁻¹, moving the atoms mostly perpendicular to c, with 48% of its kinetic energy on Cu, 27% on Sn and 16% on S; and the lowest mode of the waves that double the cell, at q = (1/2, 1/2, 0), is 60 cm⁻¹, moving the atoms mostly perpendicular to c, with 77% of its kinetic energy on Cu and 23% on S.", "A separate calculation of its harmonic spectrum, by frozen waves, found no imaginary mode at its own wavevectors.", "The remaining notes are on the crystal's structure and ground state.", "Without a U, the gap in r²SCAN of a compound with moments on an open d shell can be several times too narrow."]}, "run_times": {"this_property": ["Drawing of randomly displaced supercells: 2 s on 4 vCPUs (AMD EPYC).", "r²SCAN single point, 59 runs (spin-polarised): from 14 s (48 atoms, 6 k-points) to 3.3 min (80 atoms, 2×2×2 k-mesh) on 16 vCPUs, summing to 53 min.", "r²SCAN single point, 4 runs (2×2×2 k-mesh, spin-polarised): from 57 s (48 atoms) to 2.2 min (80 atoms) on 4 vCPUs (AMD EPYC), summing to 5.6 min.", "r²SCAN single point, 9 runs (spin-polarised): from 4 s (64 atoms, 6 k-points) to 5 s (80 atoms, 12 k-points) on one H100 GPU, summing to 38 s.", "PBEsol+U single point, 4 runs (16 atoms, spin-polarised): from 13 s (25 k-points, light settings) to 37 s (30 k-points) on 4 vCPUs, summing to 81 s.", "PBEsol+U single point, 2 runs (16 atoms, spin-polarised): 12 s (144 k-points) and 18 s (192 k-points) on 16 vCPUs (AMD EPYC).", "PBEsol+U search for the lowest filling of the orbitals, 2 runs (16 atoms, 15 k-points, spin-polarised, light settings): 19 to 23 s each on 4 vCPUs.", "PBEsol+U relaxation (16 atoms, 64 k-points, spin-polarised, 5 steps): 17 s on 16 vCPUs (AMD EPYC).", "PBEsol+U single point with band energies, 2 runs (16 atoms, 144 k-points, spin-polarised): 23 s (bands at 21 k-points) and 38 s (bands at 142 k-points) on 16 vCPUs.", "PBEsol+U DFPT permittivity and Born charges with their ground state (16 atoms, 144 k-points, spin-polarised): 12 min on 32 vCPUs (AMD EPYC).", "phono3py and FourPhonon, phonon Boltzmann transport with three-phonon scattering and randomly sampled four-phonon processes, after a fit of force constants to given forces (8 atoms, 1,210 three-phonon q-points): 2.1 min on 16 vCPUs (AMD EPYC).", "Together these used 22 vCPU-hours and 38 s of an H100."]}}